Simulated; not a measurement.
{"formula": "Ba2Cu2HfSe5", "space_group": "C2/m", "property": "band gap under pressure", "method": {"name": "r²SCAN+rVV10, from cells of slightly less and more volume with the shape and atoms relaxed, at 0 K", "program": "dft", "known_error": "In our tests of r²SCAN on nine mostly stiff crystals without moments, the gap's dE/d ln V was on average 1.0 eV from the measured one and its dE/dP 7 meV per GPa, though a soft crystal's error per GPa can be many times that."}, "notes": ["The slopes leave out spin–orbit coupling, which can change them.", "The remaining notes are on the crystal's structure and ground state.", "r²SCAN+rVV10 puts Cu's and Ag's filled d levels too high, so such a compound's gap is typically 0.6 to 1.1 eV too narrow, and can close."], "values": {"gap_slope_with_pressure_meV_per_GPa": -38.2, "gap_slope_with_log_volume_eV": 2.03, "least_direct_gap_slope_with_log_volume_eV": 1.46, "hydrostatic_bulk_modulus_GPa": 53.0}, "structure": {"cell": {"a": 14.04, "b": 4.093, "c": 9.504, "beta": 115.76}, "sites": [["Ba", "4i", 0.1759, 0, 0.7024], ["Cu", "4i", 0.4499, 0, 0.7147], ["Hf", "2a", 0, 0, 0], ["Se", "2d", 0, 0.5, 0.5], ["Se", "4i", 0.1454, 0, 0.2996], ["Se", "4i", 0.3864, 0, 0.0511]], "relaxed_in": "r²SCAN+rVV10", "starting_structure": "a calculated one, made by putting other elements into a structure from the Materials Project or the Crystallography Open Database and relaxing it with the learned potential PET-OMat"}, "ground_state": {"method": "r²SCAN+rVV10", "program": "dft", "energy_above_hull_meV_per_atom": 0, "band_gap_eV": 0.21, "band_gap_with_spin_orbit_eV": 0.18, "magnetic_order": "none"}, "notes_on_the_results": {"notes": ["With 1% less and more volume (steps of 0.01 in ln V), and the shape and atoms relaxed, the pressure changes by +0.54 and −0.52 GPa, which is a bulk modulus of 53.0 GPa. Each 1% of volume changes a by 0.32%, b by 0.27% and c by 0.41%, and the angles too.", "The r²SCAN+rVV10 gap changes by −20 meV when squeezed and by +20 meV when stretched, so dE/d ln V is 2.03 eV and dE/dP is −38.2 meV per GPa.", "The least direct gap changes by −14 meV when squeezed and by +15 meV when stretched, so its dE/d ln V is 1.46 eV and its dE/dP is −27.5 meV per GPa."]}, "run_times": {"this_property": ["r²SCAN+rVV10 relaxation in a fixed cell, 7 runs (10 atoms, 189 k-points): from 10 s (1 step) to 29 s (4 steps) on 16 vCPUs (AMD EPYC), summing to 2.5 min.", "r²SCAN+rVV10 single point with band energies, 3 runs (10 atoms, 108 k-points, bands at 141 k-points): 12 to 19 s each on 16 vCPUs (AMD EPYC), summing to 48 s.", "Together these used 52 vCPU-minutes."]}}